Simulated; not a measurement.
{"material": "amorphous La₀.₈Al₀.₂O₀.₉₁N₀.₃₉ on monolayer WS₂", "family": "amorphous insulators on monolayer channels", "design": {"channel": "WS2", "host": "La", "guest": "Al", "share": 0.2, "nitrogen": 0.3}, "what": "one periodic stack of amorphous La₀.₈Al₀.₂O₀.₉₁N₀.₃₉ and monolayer WS₂, with two interfaces", "formula": "Al9La36W12H8N19O43S24", "method": "A stack is periodic, with one perfect trigonal prismatic sheet of 12 formula units between the two faces of a film of the insulator. The film was melted and quenched alone by the learned potential PET-MAD, with every mass set to 25 u, and four hydrogens on each face, which extra anions balance (two H₂O in an oxide). Restraints kept it within 21 Å, the anions apart, and each hydrogen on an anion near its face. That potential, with D3's dispersion, laid the sheet on the film and set the stack's height. Then r²SCAN+rVV10 relaxed its atoms for up to about eight steps at Γ, and r²SCAN at one other k-point lined up the sheet and the film's middle by the potentials at their atoms. The insulator's edges are medians over 6 cells of the glass alone, which PET-MAD quenched and r²SCAN relaxed. They are from PBE0 with 1/ε∞ of exact exchange, in one snapshot of PET-MAD's zero-point and 300 K vibrations. The sheet is cut from the 2H crystal, as r²SCAN+rVV10 relaxes that. Its edges are the free sheet's in HSE06, each moved as spin–orbit coupling moves r²SCAN's. The code is our DFT code, but for the crystal, the spin–orbit shifts and the glass's ε∞, which are VASP's.", "check_against_measurements": {"summary": "This method failed its check, against 20 barriers for holes by photoemission on MoS₂ and WS₂ of one or more layers. A change of insulator was 1.31 eV off (root mean square), where 0.5 was allowed and predicting no change gives 1.28. The values were 1.0 eV off, and the worst, one each of TiO₂ and ZnO, 2.5 eV. Three changes of channel on silica were 0.95 eV off, against 0.57. Six conduction edges by internal photoemission were from 0.4 eV too low to 1.4 eV too high. These figures are from before hydrogen was tethered to the anions in the melt. The channel's gap, which the barrier for electrons subtracts, is unchecked, as are the density, the permittivity and the bonds.", "properties": {}}, "caveats": ["The barriers rest on the dipoles of the film's faces, which the potential and the assumed amount of hydrogen set, and the standard errors leave that out. The potential feels no long-range field, and nothing keeps a film unpolarised. So a stack's barriers are for the film's middle, between faces whose own can differ by 2 eV. An insulator that is grown on a sheet may meet it quite differently, and its screening of the sheet's gap isn't included.", "A stack has a gap if r²SCAN gives it over 0.3 eV at its one k-point. The others are averaged in, and the mean is unsound if they are the majority.", "By our own rule, a cell is partly crystallised if its cations' strongest Bragg peak is over half a perfect crystal's. Glassy ones have 0.15 to 0.4 of it, and some lie between.", "The hybrid's gaps of these glasses can miss those of real films by about 2 eV either way. Silica's is 9.9 eV against a measured 8.9 (Afanas'ev and Stesmans, 2000).", "The quick quench leaves defects in some films, such as molecules of water, or silicon with under four anions."], "this_stack": {"electron_barrier_ev": null, "hole_barrier_ev": null, "r2scan_gap_at_one_k_point_ev": 0.042}, "mean_of_all_stacks": {"electron_barrier_ev": null, "hole_barrier_ev": null, "percent_with_a_gap": 6.25}, "partly_crystallised": false, "strongest_bragg_peak_of_the_cations": 0.214, "closest_pair_across_without_hydrogen": {"atoms": "S–O", "angstrom": 2.79}, "hydrogens_on_no_anion": 0, "oxygens_with_two_or_more_hydrogens": 0, "quench_ps": 15.6, "structure_from_learned_potential": {"lattice_angstrom": [[10.97, 0.0, 0.0], [-5.485, 9.5, 0.0], [0.0, 0.0, 24.676]], "sites_fractional": [["W", 0.0954, 0.6298, 0.0573], ["S", 0.7614, 0.2953, 0.9936], ["S", 0.7666, 0.2971, 0.12], ["W", 0.2646, 0.9648, 0.059], ["S", 0.931, 0.6293, 0.9933], ["S", 0.9308, 0.6306, 0.121], ["W", 0.0984, 0.131, 0.0581], ["S", 0.764, 0.7958, 0.9932], ["S", 0.7673, 0.798, 0.1187], ["W", 0.2645, 0.4619, 0.0583], ["S", 0.9316, 0.1284, 0.9934], ["S", 0.9303, 0.1303, 0.1213], ["W", 0.4318, 0.7969, 0.0584], ["S", 0.0967, 0.4611, 0.9948], ["S", 0.0936, 0.4613, 0.1186], ["W", 0.4297, 0.2956, 0.0594], ["S", 0.1008, 0.9655, 0.9941], ["S", 0.0964, 0.9628, 0.1217], ["W", 0.5974, 0.6302, 0.0577], ["S", 0.2657, 0.2968, 0.9949], ["S", 0.2636, 0.2978, 0.1225], ["W", 0.7651, 0.9639, 0.057], ["S", 0.4301, 0.6296, 0.995], ["S", 0.4303, 0.6297, 0.1213], ["W", 0.5975, 0.129, 0.0586], ["S", 0.266, 0.8007, 0.9959], ["S", 0.2622, 0.7941, 0.1207], ["W", 0.7645, 0.4638, 0.0574], ["S", 0.4311, 0.1302, 0.9958], ["S", 0.4318, 0.1293, 0.1232], ["W", 0.9327, 0.7966, 0.0564], ["S", 0.5944, 0.4611, 0.9956], ["S", 0.598, 0.4656, 0.1212], ["W", 0.9282, 0.2933, 0.0562], ["S", 0.5974, 0.9638, 0.9946], ["S", 0.5984, 0.9611, 0.1217], ["Al", 0.2309, 0.528, 0.6808], ["La", 0.9114, 0.2285, 0.5486], ["La", 0.7913, 0.7643, 0.5487], ["La", 0.0532, 0.9691, 0.6981], ["O", 0.7681, 0.1611, 0.3629], ["La", 0.9433, 0.385, 0.236], ["O", 0.5472, 0.3702, 0.7547], ["N", 0.7336, 0.5273, 0.874], ["O", 0.8364, 0.2587, 0.4657], ["La", 0.4254, 0.9628, 0.6741], ["O", 0.9822, 0.8088, 0.6153], ["N", 0.2388, 0.2075, 0.7992], ["O", 0.5379, 0.2109, 0.6658], ["O", 0.2909, 0.7119, 0.6998], ["La", 0.5596, 0.5027, 0.255], ["N", 0.8041, 0.6632, 0.3054], ["O", 0.5008, 0.9383, 0.4602], ["O", 0.8321, 0.9962, 0.8361], ["La", 0.3012, 0.2964, 0.5623], ["La", 0.7354, 0.9951, 0.4295], ["N", 0.3062, 0.4615, 0.7312], ["O", 0.0637, 0.7539, 0.3701], ["O", 0.2963, 0.8243, 0.5756], ["O", 0.8999, 0.4518, 0.3344], ["O", 0.642, 0.7265, 0.2241], ["O", 0.4393, 0.1667, 0.541], ["O", 0.0467, 0.4681, 0.7003], ["N", 0.1392, 0.3185, 0.5043], ["O", 0.2993, 0.5044, 0.8454], ["La", 0.2852, 0.7919, 0.3977], ["N", 0.725, 0.4063, 0.2339], ["O", 0.1892, 0.1162, 0.6184], ["Al", 0.4704, 0.5952, 0.6023], ["O", 0.6003, 0.6395, 0.793], ["O", 0.4062, 0.0244, 0.3533], ["O", 0.8202, 0.8296, 0.7257], ["La", 0.2369, 0.6346, 0.8904], ["O", 0.7941, 0.4888, 0.6535], ["O", 0.6153, 0.3657, 0.4149], ["La", 0.0218, 0.6062, 0.6269], ["N", 0.8439, 0.5584, 0.7657], ["N", 0.6959, 0.1168, 0.2574], ["La", 0.548, 0.8351, 0.2677], ["Al", 0.8438, 0.4776, 0.8334], ["N", 0.3103, 0.6734, 0.327], ["La", 0.0889, 0.6822, 0.7621], ["La", 0.674, 0.0549, 0.8417], ["O", 0.2873, 0.7887, 0.8207], ["O", 0.6952, 0.0874, 0.6085], ["N", 0.4906, 0.6467, 0.5254], ["La", 0.0073, 0.3565, 0.3949], ["La", 0.1949, 0.2215, 0.3159], ["O", 0.9927, 0.7909, 0.497], ["N", 0.7527, 0.7716, 0.4236], ["La", 0.8813, 0.5224, 0.4716], ["La", 0.3008, 0.0174, 0.8144], ["La", 0.4358, 0.7052, 0.7755], ["O", 0.4405, 0.2612, 0.2866], ["O", 0.3273, 0.442, 0.2785], ["O", 0.7049, 0.5376, 0.5164], ["La", 0.4768, 0.4185, 0.8362], ["O", 0.0195, 0.1383, 0.4027], ["La", 0.336, 0.0266, 0.2634], ["O", 0.3484, 0.8361, 0.2354], ["La", 0.0143, 0.9094, 0.4163], ["O", 0.9942, 0.2439, 0.2926], ["La", 0.4586, 0.1431, 0.4495], ["O", 0.1188, 0.0018, 0.2766], ["O", 0.0494, 0.6521, 0.2609], ["La", 0.1033, 0.3207, 0.7791], ["La", 0.2309, 0.5674, 0.523], ["Al", 0.1785, 0.2422, 0.4444], ["O", 0.1896, 0.5258, 0.2265], ["Al", 0.9499, 0.632, 0.3209], ["La", 0.6393, 0.3421, 0.5885], ["O", 0.6053, 0.7648, 0.6294], ["N", 0.5901, 0.9882, 0.7486], ["N", 0.9506, 0.4682, 0.5526], ["N", 0.271, 0.512, 0.6102], ["O", 0.7881, 0.9732, 0.5196], ["O", 0.789, 0.296, 0.8178], ["O", 0.4983, 0.1935, 0.8628], ["O", 0.1154, 0.5791, 0.4422], ["La", 0.3603, 0.2707, 0.6985], ["La", 0.7341, 0.3217, 0.7278], ["N", 0.5064, 0.4505, 0.6211], ["La", 0.6818, 0.5955, 0.7051], ["O", 0.5423, 0.629, 0.3415], ["N", 0.2806, 0.3961, 0.3937], ["La", 0.6502, 0.2794, 0.3312], ["Al", 0.2206, 0.6764, 0.2639], ["Al", 0.7279, 0.7469, 0.3495], ["O", 0.9882, 0.142, 0.7093], ["N", 0.2265, 0.1047, 0.4609], ["La", 0.1849, 0.948, 0.5538], ["O", 0.505, 0.8048, 0.8752], ["La", 0.5511, 0.548, 0.4469], ["N", 0.2765, 0.0025, 0.7204], ["O", 0.0584, 0.8696, 0.7984], ["N", 0.7822, 0.921, 0.3152], ["Al", 0.3543, 0.5363, 0.3415], ["La", 0.8929, 0.847, 0.2427], ["La", 0.5425, 0.8938, 0.5531], ["La", 0.8304, 0.7852, 0.8263], ["O", 0.0294, 0.5437, 0.8444], ["Al", 0.8199, 0.1016, 0.3053], ["La", 0.754, 0.9868, 0.6891], ["H", 0.6686, 0.3321, 0.2052], ["H", 0.6932, 0.1087, 0.2161], ["H", 0.2476, 0.486, 0.2425], ["H", 0.7815, 0.4985, 0.2129], ["H", 0.557, 0.775, 0.8977], ["H", 0.7428, 0.5233, 0.9147], ["H", 0.5884, 0.2633, 0.8776], ["H", 0.1505, 0.1308, 0.8189]]}, "structure_after_r2scan": {"lattice_angstrom": [[10.97, 0.0, 0.0], [-5.485, 9.5, 0.0], [0.0, 0.0, 24.676]], "sites_fractional": [["W", 0.0676, 0.6251, 0.0548], ["S", 0.7341, 0.2899, 0.9909], ["S", 0.7388, 0.2909, 0.1175], ["W", 0.238, 0.9601, 0.0566], ["S", 0.9038, 0.6247, 0.9903], ["S", 0.9042, 0.6269, 0.1189], ["W", 0.0717, 0.1292, 0.0551], ["S", 0.7374, 0.7914, 0.9907], ["S", 0.7424, 0.7957, 0.1166], ["W", 0.2363, 0.4548, 0.0563], ["S", 0.9042, 0.1245, 0.9899], ["S", 0.903, 0.1256, 0.1187], ["W", 0.4063, 0.7955, 0.0563], ["S", 0.0708, 0.4575, 0.9919], ["S", 0.066, 0.4562, 0.117], ["W", 0.4018, 0.2907, 0.0571], ["S", 0.0733, 0.9618, 0.9917], ["S", 0.069, 0.9596, 0.1187], ["W", 0.5724, 0.6265, 0.056], ["S", 0.2395, 0.2927, 0.9918], ["S", 0.2361, 0.2912, 0.1209], ["W", 0.7378, 0.9605, 0.0541], ["S", 0.4048, 0.6249, 0.994], ["S", 0.4044, 0.6256, 0.1195], ["W", 0.5695, 0.1229, 0.0557], ["S", 0.238, 0.7958, 0.9932], ["S", 0.235, 0.7897, 0.1187], ["W", 0.7398, 0.4604, 0.0549], ["S", 0.4032, 0.1263, 0.993], ["S", 0.4043, 0.1248, 0.1208], ["W", 0.9058, 0.791, 0.0537], ["S", 0.5681, 0.4572, 0.9931], ["S", 0.5722, 0.4601, 0.1194], ["W", 0.9022, 0.2889, 0.0536], ["S", 0.5704, 0.96, 0.9912], ["S", 0.5729, 0.9586, 0.1196], ["Al", 0.2407, 0.5267, 0.6827], ["La", 0.9202, 0.2327, 0.5497], ["La", 0.7991, 0.7663, 0.5506], ["La", 0.0622, 0.9752, 0.7025], ["O", 0.7757, 0.1652, 0.3635], ["La", 0.9474, 0.3912, 0.2407], ["O", 0.5584, 0.3672, 0.7549], ["N", 0.7332, 0.5019, 0.8764], ["O", 0.838, 0.2599, 0.468], ["La", 0.4342, 0.9604, 0.6732], ["O", 0.9863, 0.8079, 0.6189], ["N", 0.2462, 0.2028, 0.797], ["O", 0.5479, 0.209, 0.6669], ["O", 0.2986, 0.7088, 0.6999], ["La", 0.5663, 0.5076, 0.2578], ["N", 0.81, 0.6686, 0.3063], ["O", 0.5057, 0.936, 0.4609], ["O", 0.8371, 0.9833, 0.8487], ["La", 0.3089, 0.2987, 0.5611], ["La", 0.7432, 0.9977, 0.4308], ["N", 0.3228, 0.4648, 0.7321], ["O", 0.0741, 0.7624, 0.3687], ["O", 0.2994, 0.8171, 0.5773], ["O", 0.9082, 0.459, 0.3348], ["O", 0.6454, 0.7308, 0.2231], ["O", 0.4456, 0.1592, 0.544], ["O", 0.0576, 0.4652, 0.7029], ["N", 0.1469, 0.3236, 0.5033], ["O", 0.3064, 0.5017, 0.8457], ["La", 0.2922, 0.7945, 0.3983], ["N", 0.7304, 0.4136, 0.2331], ["O", 0.1919, 0.1193, 0.618], ["Al", 0.4829, 0.5961, 0.6034], ["O", 0.6095, 0.6373, 0.7955], ["O", 0.4203, 0.0278, 0.3538], ["O", 0.8286, 0.8322, 0.7291], ["La", 0.2511, 0.638, 0.8902], ["O", 0.8035, 0.4854, 0.6558], ["O", 0.6177, 0.3676, 0.415], ["La", 0.0327, 0.609, 0.6294], ["N", 0.8542, 0.5586, 0.7693], ["N", 0.7043, 0.1215, 0.2579], ["La", 0.5525, 0.8391, 0.27], ["Al", 0.8566, 0.4717, 0.8351], ["N", 0.3147, 0.6791, 0.3249], ["La", 0.1, 0.6849, 0.7635], ["La", 0.686, 0.0563, 0.8418], ["O", 0.3007, 0.789, 0.8203], ["O", 0.7057, 0.0942, 0.6088], ["N", 0.5003, 0.6486, 0.5278], ["La", 0.0137, 0.3595, 0.3978], ["La", 0.2017, 0.2271, 0.3167], ["O", 0.0034, 0.7952, 0.4986], ["N", 0.7605, 0.7767, 0.4246], ["La", 0.8926, 0.5308, 0.4741], ["La", 0.3167, 0.0199, 0.8114], ["La", 0.4523, 0.7122, 0.7747], ["O", 0.4458, 0.262, 0.2859], ["O", 0.3342, 0.4482, 0.2784], ["O", 0.7106, 0.5381, 0.5173], ["La", 0.481, 0.4169, 0.8337], ["O", 0.0286, 0.1422, 0.4031], ["La", 0.3394, 0.025, 0.2671], ["O", 0.3551, 0.8388, 0.2311], ["La", 0.0236, 0.9146, 0.4187], ["O", 0.0004, 0.2479, 0.2927], ["La", 0.4693, 0.1455, 0.4524], ["O", 0.1247, 0.0091, 0.2738], ["O", 0.0555, 0.6571, 0.2598], ["La", 0.1094, 0.3218, 0.7812], ["La", 0.2385, 0.5706, 0.5241], ["Al", 0.1882, 0.248, 0.4441], ["O", 0.1936, 0.5284, 0.2235], ["Al", 0.958, 0.6389, 0.3208], ["La", 0.6502, 0.3409, 0.5898], ["O", 0.6171, 0.7642, 0.6314], ["N", 0.6015, 0.9882, 0.7489], ["N", 0.9678, 0.4777, 0.5537], ["N", 0.2838, 0.5034, 0.6129], ["O", 0.7944, 0.9755, 0.5214], ["O", 0.8187, 0.2959, 0.8167], ["O", 0.5187, 0.1792, 0.8641], ["O", 0.1263, 0.5842, 0.4433], ["La", 0.3712, 0.271, 0.6974], ["La", 0.7459, 0.3173, 0.7275], ["N", 0.519, 0.452, 0.6222], ["La", 0.6934, 0.5974, 0.7055], ["O", 0.5482, 0.6379, 0.3416], ["N", 0.2853, 0.4025, 0.3933], ["La", 0.6544, 0.282, 0.3334], ["Al", 0.2271, 0.6808, 0.2609], ["Al", 0.7349, 0.7527, 0.3508], ["O", 0.9895, 0.1446, 0.7144], ["N", 0.2395, 0.1138, 0.461], ["La", 0.1931, 0.9474, 0.5579], ["O", 0.5152, 0.8042, 0.8762], ["La", 0.5596, 0.5526, 0.4484], ["N", 0.2799, 0.9906, 0.7182], ["O", 0.0707, 0.8711, 0.8008], ["N", 0.7891, 0.9252, 0.3157], ["Al", 0.3591, 0.5422, 0.3414], ["La", 0.8964, 0.8528, 0.2444], ["La", 0.5517, 0.8976, 0.5535], ["La", 0.8416, 0.7825, 0.8286], ["O", 0.0413, 0.5496, 0.848], ["Al", 0.8265, 0.1057, 0.306], ["La", 0.7629, 0.9875, 0.6876], ["H", 0.6704, 0.3374, 0.2057], ["H", 0.6963, 0.1137, 0.2166], ["H", 0.2511, 0.4893, 0.2401], ["H", 0.7863, 0.5041, 0.211], ["H", 0.5792, 0.7789, 0.8927], ["H", 0.7309, 0.4812, 0.9168], ["H", 0.602, 0.2675, 0.8742], ["H", 0.1581, 0.1251, 0.8167]]}, "definitions": "The barrier for holes is the channel's valence edge less the insulator's, and that for electrons is the insulator's conduction edge less the channel's. By our own rule, the glass's valence edge passes over one filled level for every 20 anions, which in oxides usually puts it 0.2 to 0.7 eV under the highest, and with nitrogen can put it further. Its conduction edge passes over up to as many empty levels that are spread over fewer than ten atoms.", "notes_on_the_results": {"why_null": "Most of this design's stacks have no gap, so charge can cross their interfaces and pin the line-up. The mean barriers are left null, as are those of each stack with no gap."}, "run_times": ["r²SCAN and HSE06 on the channel in our DFT code, 2 runs (3 to 12 atoms): 22 to 28 s each on 16 vCPUs (AMD EPYC, Intel Xeon).", "melt, quench and vibrations of the glass with PET-MAD, 6 runs (92 atoms): 1,746 to 2,002 s each on 4 vCPUs (AMD EPYC).", "r²SCAN relaxation of the glass in our DFT code, 6 runs (92 atoms): 247 to 709 s each on 16 vCPUs (AMD EPYC, Intel Xeon).", "levels of the glass in our DFT code, once with HSE06 and twice with dielectric-dependent PBE0, 6 runs (92 atoms): 242 to 425 s each on 16 vCPUs (AMD EPYC).", "melt and quench of the film with PET-MAD, 16 runs (115 atoms): 1,530 to 2,993 s each on 4 vCPUs (AMD EPYC).", "relaxation of the sheet on the film with PET-MAD and D3, 16 runs (151 atoms): 333 to 704 s each on 4 vCPUs (AMD EPYC).", "r²SCAN+rVV10 relaxation of the stack in our DFT code, 16 runs (151 atoms): 85 to 222 s each on 16 vCPUs (AMD EPYC)."]}